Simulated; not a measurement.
{"formula": "FeCo5Ga2", "space_group": "I4/mmm", "property": "relaxed structure and formation energy", "method": {"name": "r²SCAN", "program": "dft", "known_error": "On magnetic metals in our tests, it missed measured formation enthalpies by 0.08 eV per atom and volumes by 2% on average. Its competing phases and elements may have used any of our builds. Put on one zero, their energies agreed within 0.13 meV per atom in nine of ten, but about one magnetic run in fifty ended in another state."}, "notes": ["A learned potential took the relaxation's first steps, and DFT finished it. No distortion of lower symmetry was looked for, except any that an order of spins or orbitals brings, so the crystal may be unstable against one.", "The hull is built from a list of measured and predicted phases of these elements, in the same method. Most of those were relaxed by a learned potential and then loosely by DFT, which in a few left the potential's cell as it was.", "In our tests the cohesive energies of 22 transition metals missed by 0.4 eV per atom on average, and a compound carries its elements' errors in proportion.", "The states at the Fermi level are averaged over about 0.1 eV.", "A label such as Co1 counts that element's sites, in the structure's order.", "The formation energy is relative to ferromagnetic bcc Fe, ferromagnetic fcc Co (lower in r²SCAN than its usual form) and α-Ga.", "Our list of phases has no other structure of this formula, so none was compared.", "r²SCAN puts the magnetic metals Cr, Fe and Co too low in energy beside many of their compounds, so one that has been made can seem unstable, most of all where that element is among its competing phases. In our tests, the formation energies of CoSb, Co₂P, Zr₂Co, HfCo₂, FeGe, FeSi and Cr₃Si lay about 0.1 to 0.2 eV per atom above measured ones, but those of Pt's alloys with Cr or Fe (CrPt₃, FePt, FePt₃ and Fe₃Pt) lay about as far below.", "r²SCAN can give a metal moments that are too large, or that the real one lacks, and can choose the wrong order."], "values": {"formation_energy_eV_per_atom": -0.133, "energy_above_hull_meV_per_atom": 40, "cohesive_energy_eV_per_atom": 4.38, "band_gap_eV": 0.0, "states_at_fermi_level_per_eV_per_atom": 0.37, "unenhanced_sommerfeld_coefficient_mJ_per_K2_per_mol_of_atoms": 0.88, "density_g_per_cm3": 8.78, "volume_Å3_per_atom": 11.58, "magnetic_order": "ferromagnetic", "kind_of_order_is_decided_in_this_method": true, "net_moment_μB_per_formula_unit": 10.92, "dimensions_of_bonding": 3, "is_polar": false, "nearest_neighbours_Å": {"Co–Co": 2.43, "Fe–Co": 2.43, "Co–Ga": 2.51}, "neighbours": {"Fe": "12 Co (8 at 2.43 and 4 at 2.86 Å) and 2 Ga at 2.83 Å", "Co1": "8 Co at 2.43 Å, 2 Ga at 2.83 Å and 4 Fe at 2.86 Å", "Co2": "2 Fe at 2.43 Å, 7 Co (2 at 2.43, 1 at 2.69 and 4 at 2.86 Å) and 4 Ga at 2.51 Å", "Ga": "9 Co (8 at 2.51 and 1 at 2.83 Å), 1 Fe at 2.83 Å and 4 Ga at 2.86 Å"}, "lowest_mixture_of_other_formulas": [{"formula": "Co2FeGa", "space_group": "Fm-3m", "share_of_atoms": 0.5, "formation_energy_eV_per_atom": -0.252, "structure_is_from": "the Materials Project"}, {"formula": "CoGa", "space_group": "Pm-3m", "share_of_atoms": 0.25, "formation_energy_eV_per_atom": -0.189, "structure_is_from": "the Materials Project"}, {"formula": "Co", "share_of_atoms": 0.25}], "energy_above_that_mixture_meV_per_atom": 40}, "structure": {"cell": {"a": 4.046, "c": 11.315}, "sites": [["Fe", "2a", 0, 0, 0], ["Co", "2b", 0, 0, 0.5], ["Co", "8g", 0, 0.5, 0.119], ["Ga", "4e", 0, 0, 0.2499]], "relaxed_in": "r²SCAN", "before_relaxation": {"source": "a calculated one from the Alexandria database", "space_group": "I4/mmm", "cell": {"a": 4.046, "c": 11.421}, "sites": [["Fe", "2a", 0, 0, 0], ["Co", "2b", 0, 0, 0.5], ["Co", "8g", 0, 0.5, 0.121], ["Ga", "4e", 0, 0, 0.2502]]}}, "run_times": {"relaxation_and_ground_state": ["The learned potential PET-OMat, first guess at the structure, which DFT may not use (8 atoms): 8 s on 4 vCPUs (AMD EPYC).", "r²SCAN single point, 15 runs: from 6 s (8 atoms, 100 k-points, spin-polarised) to 75 s (16 atoms, 200 k-points, spin-polarised, light settings) on 4 vCPUs, summing to 7.0 min.", "r²SCAN single point, 3 runs (16 atoms, spin-polarised): from 9 s (200 k-points, light settings) to 35 s (504 k-points) on 16 vCPUs (AMD EPYC), summing to 56 s.", "r²SCAN single point (16 atoms, 200 k-points, spin-polarised, light settings): 4 s on one H100 GPU.", "r²SCAN relaxation, 2 runs (spin-polarised): 13 s (8 atoms, 400 k-points, 5 steps) and 59 s (16 atoms, 200 k-points, 6 steps) on 4 vCPUs.", "r²SCAN relaxation (8 atoms, 864 k-points, spin-polarised, 4 steps): 10 s on 16 vCPUs (Intel Xeon).", "r²SCAN relaxation (16 atoms, 432 k-points, spin-polarised, 7 steps): 5 s on one H100 GPU.", "r²SCAN single point, 4 runs (spin-polarised, light settings): from 2.1 min (8 atoms, 400 k-points) to 6.4 min (16 atoms, 196 k-points) on 4 vCPUs, summing to 14 min.", "r²SCAN single point (8 atoms, 400 k-points, spin-polarised, light settings): 85 s on 16 vCPUs (Intel Xeon).", "r²SCAN single point, with its SCF unconverged (8 atoms, 400 k-points, spin-polarised, light settings): 2.2 min on 4 vCPUs (Intel Xeon 6975P-C).", "r²SCAN single point with band energies (8 atoms, 864 k-points, bands at 187 k-points, spin-polarised): 50 s on 4 vCPUs (Intel Xeon Platinum 8259CL).", "Together these used 2.4 vCPU-hours and 9 s of an H100."]}}